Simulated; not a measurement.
{"formula": "UPd2P2", "space_group": "P-3m1", "property": "magnetic ground state among collinear orders", "method": {"name": "r²SCAN", "program": "dft", "known_error": "On compounds of Ce, Yb and the actinides in our tests, it told rightly whether a magnet has a net moment or is an antiferromagnet in 29 of 41, and gave moments to 30 of 43 that have no magnetic order. Its competing phases and elements may have used any of our builds. Put on one zero, their energies agreed within 0.13 meV per atom in nine of ten, but about one magnetic run in fifty ended in another state."}, "notes": ["The moments are spins alone, and a site's is that within a sphere whose radius is about 0.4 of its atom's shortest bond.", "The values with spin–orbit coupling rest on a further run, with no atom moved and the spins started along c. All the others leave it out. A small change in an actinide's spin doesn't show that the coupling matters little.", "The polarisation is averaged over about 0.1 eV.", "A partly filled 5f shell has several states in r²SCAN, and a calculation can end in one that is up to 0.1 eV per atom above the lowest, with another gap and another ranking of the magnetic orders. In our tests, r²SCAN's volumes for metals with moments on uranium ran from 4% too small to 7% too large.", "The moments on uranium are the spins alone, without the orbital moment, which opposes the spin and is usually as large or larger. The real moments on uranium, and their order, may be quite different, and in many such metals they vanish.", "The fillings of the 5f orbitals in these states weren't compared, so some of the difference between them may not be a coupling of the spins.", "DFT can miss strong correlation in the 5f bands of uranium, so the real states at the Fermi level may be quite different.", "r²SCAN can give a metal moments that are too large, or that the real one lacks, and can choose the wrong order."], "caution": "Some of these results are doubtful; see the notes after them.", "structure": {"cell": {"a": 3.934, "c": 6.651}, "sites": [["U", "1a", 0, 0, 0], ["Pd", "2d", "1/3", "2/3", 0.3727], ["P", "2d", "1/3", "2/3", 0.7479]], "relaxed_in": "r²SCAN", "starting_structure": "a guess, made by putting other elements into another crystal's structure, and relaxing or resizing it with learned potentials"}, "values": {"magnetic_order": "ferromagnetic", "kind_of_order_is_decided_in_this_method": true, "net_moment_μB_per_formula_unit": 2.54, "magnetisation_T": 0.33, "site_moments_μB": {"U": 2.06, "Pd": 0.06}, "spin_polarisation_at_fermi_level_percent": 37, "with_spin_orbit": {"sizes_of_spin_moments_μB": {"U": 1.9}, "net_spin_moment_μB_per_formula_unit": 2.42}, "without_it_on_the_same_k_points": {"sizes_of_spin_moments_μB": {"U": 2.07}, "net_spin_moment_μB_per_formula_unit": 2.58}, "list_of_orders": [{"order": "parallel spins", "energy_meV_per_magnetic_atom": 0}, {"order": "spins opposed in none of the U–U pairs at 3.93 Å, half at 6.65 Å and none at 6.81 Å", "energy_meV_per_magnetic_atom": 18.8}, {"order": "spins opposed in none of the U–U pairs at 3.93 Å, all at 6.65 Å and none at 6.81 Å", "energy_meV_per_magnetic_atom": 28}, {"order": "spins opposed in 2/3 of the U–U pairs at 3.93 Å, none at 6.65 Å and 1/3 at 6.81 Å", "energy_meV_per_magnetic_atom": 29}]}, "ground_state": {"method": "r²SCAN", "program": "dft", "energy_above_hull_meV_per_atom": 0}, "notes_on_the_results": {"notes": ["By their coarse meshes of k-points, the list's energies can be several meV off.", "This is the lowest state found from eight collinear starts. The list's distances and energies, per U, are from rougher runs with fewer k-points, on the structure relaxed from parallel spins. With the full k-points, and relaxed only where that promised a gain, the best other state of short period (spins opposed in none of the pairs at 3.93 Å, all at 6.65 Å and none at 6.81 Å) lies 26 meV per U higher. An order that turns over less often, as with two layers up and two down, or unevenly, as with one spin in four, lies closer to parallel spins, at +18.8 meV per U in the rougher runs, but isn't counted as the best other state. The list leaves out further states, from +34 up."]}}